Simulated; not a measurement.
{"formula": "BaAg9Zn3", "space_group": "C2/m", "property": "plasma frequency and Fermi velocity", "method": {"name": "r²SCAN", "program": "The DFT code and BoltzTraP2 26.3.1", "known_error": "In our tests on 28 metals, its plasma frequencies missed the measured ones by 13% in the median and were mostly too high, most of all in the magnets Fe and FeSn, at 1.7 and 2.6 times the measured."}, "notes": ["BoltzTraP2 interpolated the bands from 5392 irreducible k-points. The sums over the Fermi surface are at 300 K, without spin–orbit coupling. The plasma frequency is Drude's, unscreened. All electrons are taken to have one mean free path λ, which isn't calculated. Correlations that make electrons heavier are left out."], "values": {"plasma_frequency_eV": 5.25, "rms_fermi_velocity_1e5_m_per_s": 7.55, "resistivity_times_mean_free_path_1e-16_ohm_m2": 14.4, "lowest_plasma_frequency_eV": 5.06, "highest_plasma_frequency_eV": 5.49, "resistivity_times_mean_free_path_along_best_axis_1e-16_ohm_m2": 13.4, "resistivity_times_mean_free_path_along_worst_axis_1e-16_ohm_m2": 15.8}, "structure": {"cell": {"a": 5.325, "b": 13.881, "c": 6.986, "beta": 108.92}, "sites": [["Ba", "2a", 0, 0, 0], ["Ag", "2c", 0, 0, 0.5], ["Ag", "8j", 0.0951, 0.383, 0.2287], ["Ag", "8j", 0.1484, 0.1801, 0.3479], ["Zn", "2d", 0, 0.5, 0.5], ["Zn", "4e", 0.25, 0.25, 0]], "relaxed_in": "r²SCAN", "starting_structure": "a calculated one from the Alexandria database"}, "ground_state": {"method": "r²SCAN", "program": "dft", "energy_above_hull_meV_per_atom": 17, "magnetic_order": "none"}, "notes_on_the_results": {"notes": ["The plasma frequency is 5.49 eV at 3° from c, 5.19 at 3° from the normal to the bc plane and 5.06 along b, with a root mean square of 5.25. On their own k-mesh, these sums have 0.35 states per eV and atom at the Fermi level.", "The resistivity times λ is 13.4 × 10⁻¹⁶ Ω m² along [10−1], 14.1 at 17° from [101] and 15.8 along b, with a harmonic mean of 14.4."]}, "run_times": {"this_property": ["r²SCAN single point with band energies, 17 runs (13 atoms, 192 k-points): from 20 s (bands at 114 k-points) to 49 s (bands at 771 k-points) on 16 vCPUs (AMD EPYC), summing to 11 min.", "BoltzTraP2, band interpolation and Boltzmann transport, 4 runs (13 atoms, 6 bands): from 6 s (114 irreducible k-points) to 21 s (1,918 irreducible k-points) on 4 vCPUs (AMD EPYC), summing to 45 s.", "BoltzTraP2, band interpolation and Boltzmann transport (13 atoms, 6 bands, 5,392 irreducible k-points): 2.5 min on 32 vCPUs (AMD EPYC).", "Together these used 4.2 vCPU-hours."]}}